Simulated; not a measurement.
{"formula": "Na4Ce3InS8", "space_group": "R-3m", "property": "a calculation that gave no result", "of": {"calculation": "magnetocrystalline anisotropy", "settings": {"functional": "r2SCAN", "self-consistent": false}}, "method": {"name": "magnetocrystalline anisotropy, for the crystal as relaxed in r²SCAN", "program": "dft"}, "notes": ["The remaining notes are on the crystal's structure and ground state.", "r²SCAN leaves the 4f electron of trivalent Ce at the Fermi level, which can make an insulator a metal. A partly filled 4f shell has several states in r²SCAN, and a calculation can end in one that is up to 0.1 eV per atom above the lowest.", "r²SCAN can give a metal moments that are too large, or that the real one lacks, and can choose the wrong order."], "caution": "The crystal's structure or ground state is in some doubt; see the notes after the results.", "structure": {"cell": {"a": 8.158, "c": 19.959}, "sites": [["Na", "3a", 0, 0, 0], ["Na", "9e", 0.5, 0, 0], ["Ce", "9d", 0.5, 0, 0.5], ["In", "3b", 0, 0, 0.5], ["S", "6c", 0, 0, 0.2452], ["S", "18h", 0.1597, 0.8403, 0.5773]], "relaxed_in": "r²SCAN", "starting_structure": "a calculated one from the Alexandria database"}, "ground_state": {"method": "r²SCAN", "program": "dft", "energy_above_hull_meV_per_atom": 35, "magnetic_order": "ferrimagnetic", "kind_of_order_is_decided_in_this_method": false}, "notes_on_the_results": {"notes": ["The anisotropy is not settled, since the spins' response to spin–orbit coupling could not be solved.", "The remaining notes are on the crystal's structure and ground state.", "The magnetic order is undecided, since the lowest states are too close to rank with confidence.", "The magnetic order is in doubt, since the runs that ranked the orders may have filled the orbitals differently."]}, "run_times": {"this_calculation": ["r²SCAN single point with force-theorem magnetic anisotropy, stopped by an error (16 atoms, 5×5×5 k-mesh, spin-polarised): 2.4 min on 16 vCPUs (Intel Xeon)."]}}